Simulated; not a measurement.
{"formula": "Rb2KRuOF5", "space_group": "I4mm", "property": "Mössbauer parameters", "of": {"nucleus": "99Ru"}, "method": {"name": "r²SCAN", "program": "dft", "known_error": "In our tests its isomer shifts missed 11 measured ones by 0.06 mm/s on average, of a range of 1.9."}, "notes": ["The parameters are for atoms at rest. Velocities are for the γ ray of 89.4 keV. The coupling is eQVzz, for the excited level's tabulated quadrupole moment Q of +231 mb (Stone, IAEA, INDC(NDS)-0833, 2021).", "The hyperfine field rests on the calculated magnetic order, leaves out its orbital and dipolar parts, which can be as large, and isn't given as a value. In our tests on two oxides, with parallel spins, it was 0.9 and 2.9 times the measured one.", "The isomer shift is against Ru metal, from the density at the nucleus by a straight line that is fitted to the measured shifts of 11 sites. Four of those are complex ions, which we calculated in salts of our own choice. We haven't compared this nucleus's calculated couplings with measured ones.", "The gradients are those of the magnetic state, whose order, uneven filling of the orbitals or slight distortion can give a site a gradient or an asymmetry that the structure's symmetry forbids.", "The gradient at Ru depends on how its open d shell is filled, which spin–orbit coupling, left out here, can change. In our tests on four salts of Fe with nearly degenerate d orbitals, the splittings were mostly 1.6 to 3 times too large.", "The remaining notes are on the crystal's structure and ground state.", "r²SCAN can choose the wrong magnetic order, or give one to a crystal that really has none."], "caution": "The crystal's structure or ground state is in some doubt; see the notes after the results.", "structure": {"cell": {"a": 6.333, "c": 8.867}, "sites": [["Rb", "4b", 0, 0.5, 0], ["K", "2a", 0, 0, 0.2475], ["Ru", "2a", 0, 0, 0.7596], ["O", "2a", 0, 0, 0.9592], ["F", "2a", 0, 0, 0.5292], ["F", "8c", 0.2225, 0.2225, 0.7468]], "relaxed_in": "r²SCAN", "starting_structure": "a calculated one from the Open Quantum Materials Database"}, "values": {"sites": {"Ru": {"isomer_shift_mm_per_s": -0.43, "quadrupole_coupling_mm_per_s": 0.48, "Vzz_1e21_V_per_m2": 6.26, "asymmetry": 0, "Vzz_axis": "along c (towards a neighbouring O)", "contact_hyperfine_field_T": null}}}, "ground_state": {"method": "r²SCAN", "program": "dft", "energy_above_hull_meV_per_atom": 9, "magnetic_order": "antiferromagnetic"}, "notes_on_the_results": {"notes": ["At Ru the calculation gives a contact hyperfine field of size 34.3 T.", "By Löwdin's projections, Ru's d orbitals hold 6.09 electrons, and dxy + dx²−y² − (dxz + dyz)/2 − dz² is +0.43, with z along the axis of Vzz. These counts move charge from anions to cations, so they compare only between sites with like neighbours, and to about 0.03 electron. A positive imbalance makes Vzz more positive, but uneven p orbitals, which aren't counted, often outweigh it.", "The remaining notes are on the crystal's structure and ground state.", "Without a U, the gap in r²SCAN of a compound with moments on an open d shell can be several times too narrow.", "The ground state leaves out spin–orbit coupling, which is strong on Ru, and can change or remove the moments, and with them the order and any gap."]}, "run_times": {"this_property": ["r²SCAN single point with electric field gradients (20 atoms, 108 k-points, spin-polarised): 20 s on 16 vCPUs (Intel Xeon).", "r²SCAN single point (20 atoms, 108 k-points, spin-polarised): 40 s on 16 vCPUs (Intel Xeon).", "Together these used 16 vCPU-minutes."]}}